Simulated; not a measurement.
{"conductor": "Re (hcp)", "boundary": "(11-24)[1-100] symmetric tilt boundary", "disorientation_deg": 78, "series": ["The resistance of grain boundaries in Re (hcp): symmetric tilt about [1-100]", "The resistance of grain boundaries in Re (hcp): twins by 180° about the boundary's normal", "The resistance of the (11-24)[1-100] symmetric tilt boundary in hcp conductors"], "method": "Landauer transmission at zero bias between two semi-infinite perfect crystals, from plane-wave PAW DFT in our DFT code, in r²SCAN, PBEsol, LAK (the meta-GGA of Lebeda, Aschebrock and Kümmel) and PBEsol+SOC (with spin–orbit coupling), all on one structure. The junction's potential comes from a slab of 124 atoms, with about 15 Å or more of each crystal, k-points that span 38 Å or more, a Gaussian smearing of 0.1 eV and no search for lower electronic states. Each crystal's potential comes from a bulk run of its own. The plane waves fade out smoothly around 420 eV in r²SCAN, 330 eV in PBEsol, 570 eV in LAK and 330 eV in PBEsol+SOC. The conductance per area, G, is averaged over the electrons' energies at 300 K, with the atoms at rest, and is summed over 377 inequivalent k-points in r²SCAN, which the program refined. With G₁ and G₂ the perfect crystals' ballistic conductances, the specific resistance is 1/G − (1/G₁ + 1/G₂)/2, a formula that takes the arriving electrons' directions to be randomised. 1 fΩ m² is 10⁻¹⁵ Ω m². In r²SCAN, PBEsol, LAK and PBEsol+SOC we left out the program's second self-consistent run, at 300 K and on refined k-points.", "structure_found_by": "The clean boundary is flat, ordered and at 0 K. 6,415 trials on interatomic potentials, ranked by the learned potential PET-MAD, proposed its forms. r²SCAN relaxed the best in a periodic bicrystal, whose boundaries are about 12 Å apart, and this is the lowest that ended soundly, or the simplest that ties with it. It was then set between two perfect crystals at r²SCAN's lattice, which were held at the offset of that bicrystal's grains, and r²SCAN relaxed the 24 Å between them again, in a slab with about 7 Å or more of each.", "tests": "On 15 ordered grain boundaries in 11 conductors, 25 Å of each crystal in the slab changed the resistance by at most 0.5%. Relaxing a region about 10 Å thicker around each of those boundaries changed its resistance by at most 2%. As a second code, SIESTA with TBtrans repeated 200 of our smaller ordered boundaries in PBEsol, on the same structures and by the same formula. Of those, 95 had a guest, and 183 were drawn at random. It gave no result on 2 more. Our DFT code's whole resistance differed from SIESTA's by a median 1.3%, and by at most 20%.", "lab_check": "This method missed its lab check. As a share of what measured polycrystals show for each boundary crossed, which is itself uncertain by up to twofold, the median resistance of clean coincidence boundaries was about 90% in Al, 20% in Cu and 20% in Ni. Against less certain measurements it was about 50% in Au and 80% in Mo. Aluminium's coherent twin resisted 9 times as much as in its one measurement, in each of two programs. Earlier studies by this method missed too, as real boundaries in bulk metals resisted more than the calculated ones.", "doubts": ["Some of these results are doubtful; see the notes after them."], "results": {"r²SCAN": {"specific_resistance_fOhm_m2": 1.12, "conductance_per_fOhm_m2": 0.5361, "perfect_crystal's_ballistic_conductance_per_fOhm_m2": 1.34, "percent_of_channels_reflected": 60.1, "program's_estimate_of_the_k_sum's_error_in_the_conductance_percent": 0.7}, "PBEsol": {"specific_resistance_fOhm_m2": 1.08, "conductance_per_fOhm_m2": 0.554, "perfect_crystal's_ballistic_conductance_per_fOhm_m2": 1.37, "percent_of_channels_reflected": 59.7, "program's_estimate_of_the_k_sum's_error_in_the_conductance_percent": 0.8}, "LAK": {"specific_resistance_fOhm_m2": 1.19, "conductance_per_fOhm_m2": 0.5063, "perfect_crystal's_ballistic_conductance_per_fOhm_m2": 1.27, "percent_of_channels_reflected": 60.2, "program's_estimate_of_the_k_sum's_error_in_the_conductance_percent": 0.7}, "PBEsol+SOC": {"specific_resistance_fOhm_m2": 1.37, "conductance_per_fOhm_m2": 0.4224, "perfect_crystal's_ballistic_conductance_per_fOhm_m2": 0.998, "percent_of_channels_reflected": 57.7, "program's_estimate_of_the_k_sum's_error_in_the_conductance_percent": 0.8}}, "range_across_methods_as_percent_of_their_mean": 24.3, "resistivity_that_one_such_boundary_across_a_line_every_10_nm_would_add_uOhm_cm": {"r²SCAN": 11.2, "PBEsol": 10.8, "LAK": 11.9, "PBEsol+SOC": 13.7}, "copper_calculated_likewise": {"boundary": "Σ5 (210)[001] symmetric tilt boundary", "specific_resistance_fOhm_m2": {"r²SCAN": 0.142, "PBEsol": 0.14, "LAK": 0.146}, "this_boundary's_over_that": {"r²SCAN": 7.9, "PBEsol": 7.7, "LAK": 8.2}}, "the_boundary": {"about": "In r²SCAN, for the clean boundary in the periodic bicrystal. A bond joins atoms within 3.32 Å. An atom is disturbed if its neighbours lie, as a root mean square, over a tenth of the shortest bond from their places in either grain.", "lattice_constants_A": [2.758, 2.758, 4.462], "energy_J_m2": 1.603, "excess_volume_A3_per_A2": 0.11, "repeat's_area_A2": 33.9, "the_boundary's_plane_is": "a mirror", "disturbed_atoms_per_nm2": 35.4, "net_bonds_missing_per_nm2": 0.0, "shortest_distances_A": {"bicrystal": {"Re–Re": 2.49}, "bulk": {"Re–Re": 2.74}}}, "its_electrons": {"method": "r²SCAN", "percent_reflected_at_0.15_eV_below_the_Fermi_level_at_it_and_0.15_eV_above": [58, 60, 63], "least_and_most_Bader_charge_e": {"between_the_crystals": {"Re": [-0.08, 0.05]}, "in_the_lower_crystal": {"Re": 0.0}}}, "structure": {"repeat_in_the_plane_A": [[4.7775, 0.0, 0.0], [0.0, 7.0951, 0.0]], "lower_crystal": {"fills_the_heights_below_A": 0.053, "vectors_A": [[4.7775, 0.0, 0.0], [0.0, 7.0951, 0.0], [-2.3887, 1.0723, 0.8673]], "atoms_A": [["Re", 0.398, 4.785, 5.691], ["Re", 1.991, 6.188, 3.956]]}, "atoms_between_A": [["Re", 0.397, 5.435, 0.494], ["Re", 1.992, 1.887, 0.494], ["Re", 2.782, 6.52, 1.34], ["Re", 4.384, 2.972, 1.34], ["Re", 0.397, 0.478, 2.242], ["Re", 1.992, 4.026, 2.242], ["Re", 2.793, 1.568, 3.074], ["Re", 4.374, 5.116, 3.074], ["Re", 0.391, 2.633, 3.949], ["Re", 1.998, 6.181, 3.949], ["Re", 2.791, 3.681, 4.861], ["Re", 4.375, 0.134, 4.861], ["Re", 0.399, 4.789, 5.646], ["Re", 1.99, 1.242, 5.646], ["Re", 2.771, 5.83, 6.593], ["Re", 4.395, 2.283, 6.593], ["Re", 1.971, 3.349, 7.447], ["Re", 0.418, 6.897, 7.447], ["Re", 2.785, 0.953, 8.2], ["Re", 4.382, 4.501, 8.2], ["Re", 1.975, 5.456, 9.255], ["Re", 0.414, 1.908, 9.255], ["Re", 2.86, 3.087, 9.994], ["Re", 4.306, 6.634, 9.994], ["Re", 2.068, 0.542, 10.82], ["Re", 0.321, 4.089, 10.82], ["Re", 2.771, 5.093, 12.249], ["Re", 1.888, 2.675, 12.249], ["Re", 0.5, 6.222, 12.249], ["Re", 4.395, 1.545, 12.249], ["Re", 2.068, 0.542, 13.677], ["Re", 0.321, 4.089, 13.677], ["Re", 4.306, 6.634, 14.504], ["Re", 2.86, 3.087, 14.504], ["Re", 0.414, 1.908, 15.242], ["Re", 1.975, 5.456, 15.242], ["Re", 2.785, 0.953, 16.298], ["Re", 4.382, 4.501, 16.298], ["Re", 1.971, 3.349, 17.05], ["Re", 0.418, 6.897, 17.05], ["Re", 4.395, 2.283, 17.905], ["Re", 2.771, 5.83, 17.905], ["Re", 1.99, 1.242, 18.851], ["Re", 0.399, 4.789, 18.851], ["Re", 4.375, 0.134, 19.637], ["Re", 2.791, 3.681, 19.637], ["Re", 1.998, 6.181, 20.548], ["Re", 0.391, 2.633, 20.548], ["Re", 4.374, 5.116, 21.423], ["Re", 2.793, 1.568, 21.423], ["Re", 1.992, 4.026, 22.255], ["Re", 0.397, 0.478, 22.255], ["Re", 4.384, 2.972, 23.157], ["Re", 2.782, 6.52, 23.157], ["Re", 1.992, 1.887, 24.003], ["Re", 0.397, 5.435, 24.003]], "upper_crystal": {"fills_the_heights_above_A": 24.444, "vectors_A": [[-4.7775, 0.0, 0.0], [0.0, -7.0951, 0.0], [2.3887, -1.0723, 0.8673]], "atoms_A": [["Re", 4.379, 2.31, 17.939], ["Re", 2.787, 0.907, 16.205]]}}, "notes_on_the_results": {"doubts": ["In the transmission's longer slab r²SCAN leaves a force of 0.11 eV/Å on a relaxed atom."]}, "run_times": ["r²SCAN relaxation between two leads, in our DFT code (88 atoms): 13 s on one H100.", "r²SCAN transmission in our DFT code (124 atoms): 60 s on one H100.", "PBEsol transmission in our DFT code (124 atoms): 67 s on one H100.", "LAK transmission in our DFT code (124 atoms): 71 s on one H100.", "PBEsol+SOC transmission in our DFT code (124 atoms): 308 s on one H100."]}